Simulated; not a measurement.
{"formula": "ZnBe2Se3", "space_group": "Cc", "property": "point defect", "of": {"defect": "interstitial H"}, "method": {"name": "HSE06 supercell at one k-point, with the atoms held where r²SCAN left them after a search in PBEsol, and corrected for its size", "program": "VASP 6.6.1, with our DFT code for the band gap and the permittivities, and pydefect 0.10.1 for the correction", "known_error": "Hydrogen's levels were 0.09 eV from measured ones on average in eight semiconductors, though in wide gaps it came out deep where a shallow state is also seen."}, "notes": ["Charges from +1 to −1 were calculated, in a supercell of 48 atoms whose images lie 9.9 Å apart. There, at one mean-value k-point, away from Γ, VASP relaxed eleven defect structures with PBEsol, and then, with r²SCAN, the best at each charge that the defect held. A relaxation stops, often at its first step in the second functional, once it is predicted to gain under 4 meV more in the first or 8 meV in the second, and that gain is counted. One that runs out of steps may have up to 50 meV left. The size correction (after Kumagai and Oba) uses a static permittivity of 8.2 to 8.3 by axis.", "Only its likeliest places were calculated, so a lower one may have been missed. Only the nearest neighbours are listed, so longer bonds may be left out.", "The remaining notes are on the crystal's structure and ground state.", "The gap in r²SCAN is typically 20 to 30% too narrow, by our tests."], "caution": "Some of these results are doubtful; see the notes after them.", "structure": {"cell": {"a": 6.517, "b": 11.322, "c": 6.505, "beta": 109.1}, "sites": [["Zn", "4a", 0, 0.0863, 0], ["Be", "4a", -0.0002, 0.4167, 0.0014], ["Be", "4a", 0.002, 0.2543, 0.502], ["Se", "4a", 0.1047, 0.4183, 0.3682], ["Se", "4a", 0.1349, 0.2621, 0.8701], ["Se", "4a", 0.1394, 0.0951, 0.3934]], "relaxed_in": "r²SCAN", "starting_structure": "a calculated one from the Alexandria database"}, "values": {"host_band_gap_eV": 3.53, "stable_charges": [1, -1], "transition_levels": [{"charges": "+1/-1", "above_valence_band_eV": 1.61, "below_conduction_band_eV": 1.93}]}, "ground_state": {"method": "r²SCAN", "program": "our DFT code", "energy_above_hull_meV_per_atom": 14, "magnetic_order": "none"}, "notes_on_the_results": {"notes": ["VASP then ran HSE06 on four of the defect's structures and on the perfect cell, with the atoms held. Those are the states that were stable in r²SCAN or might become so, and the hybrid hasn't tested any other charge. The valence-band top is the perfect cell's highest level, moved by r²SCAN's step from its k-point to the true top, and the gap of 3.5 eV is HSE06's by our DFT code.", "As the Fermi level rises through the gap, the defect's charge goes from +1 to −1. (+1/−1) lies 1.61 eV above the valence-band top and 1.93 eV below the conduction-band bottom. It takes more than one electron at once (negative U), and there the charge 0 lies 0.53 eV higher.", "Counting from the valence-band top, the study from r²SCAN's energies, in the same gap, has (+1/−1) at 1.57 eV.", "At a charge of +1, it has 1 Se at 1.50 Å. At a charge of −1, it has 1 Be at 1.39 Å and 1 Zn at 1.86 Å, and one Be atom has moved 0.9 Å towards it.", "HSE06 often makes so wide a gap too narrow, by a few tenths of an eV or, in the widest, by over 2 eV, so levels may lie further from one edge or both than is given, and one just inside the true gap may be missed."]}, "run_times": {"this_property": ["Our DFT code, r²SCAN single point (12 atoms, 36 k-points): 9 s on 4 vCPUs (Intel Xeon 6975P-C).", "Our DFT code, HSE06 single point with band energies (12 atoms, 3×3×3 k-mesh, bands at 3 k-points): 64 s on 16 vCPUs (Intel Xeon Platinum 8488C).", "Our DFT code, r²SCAN single point with band energies (12 atoms, 100 k-points, bands at 4 k-points): 15 s on 4 vCPUs (AMD EPYC 9R14).", "Our DFT code, r²SCAN DFPT Γ-point phonons, permittivity and Born charges with their ground state (12 atoms, 36 k-points, further k-points of its own for the field's response): 31 s on 16 vCPUs (AMD EPYC).", "pydefect, finite-size charge corrections, 20 runs: 1 to 3 s each on 4 vCPUs, summing to 39 s.", "Its runs, timed or not, include those on the perfect crystal, and the semilocal search for the defect's structures."]}}